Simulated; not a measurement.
{"formula": "(H5O2)(BF4)", "space_group": "P2_1/c", "property": "refractive index and optical absorption", "method": {"name": "r²SCAN+rVV10 by independent particles, moved to HSE06's gap, without excitons, local fields, phonons or spin–orbit coupling", "program": "dft", "known_error": "In our tests on three crystals of molecules or rare-gas atoms the refractive index was 6 to 9% too high, partly because their relaxed cells are denser than the measured ones."}, "notes": ["The onsets rest on HSE06's gap, which is too narrow in such crystals, and leave out excitons, which lower a real edge and so take back much of that error, or reverse it. In our two tests, that gap lay 0.3 and 0.4 eV above the measured edge of absorption.", "The remaining notes are on the crystal's structure and ground state.", "In a crystal of molecules, the gap in r²SCAN+rVV10 was typically 35 to 45% narrower than by G₀W₀ in our tests."], "values": {"refractive_index_at_long_wavelengths": 1.37, "electronic_permittivity": 1.86, "refractive_index_at_589_nm": 1.37, "refractive_index_at_589_nm_by_polarisation": {"perpendicular to the bc plane": 1.36, "along c": 1.37, "along b": 1.38}, "birefringence_at_long_wavelengths": 0.015, "birefringence_at_589_nm": 0.015, "abbe_number": 130, "onset_of_direct_absorption_at_1_per_μm_eV": 9.39, "onset_above_band_gap_eV": 0.2, "onset_of_direct_absorption_at_10_per_μm_eV": 10.78, "direct_absorption_at_589_nm_per_μm": 0, "efficiency_of_an_ideal_solar_cell_0.5_μm_thick_by_direct_absorption_percent": 0.0}, "structure": {"cell": {"a": 6.48, "b": 9.4, "c": 6.905, "beta": 95.41}, "sites": [["H", "4e", 0.0918, 0.2492, 0.4534], ["H", "4e", 0.1905, 0.0825, 0.0778], ["H", "4e", 0.2094, 0.5394, 0.7663], ["H", "4e", 0.2837, 0.5893, 0.5664], ["H", "4e", 0.3347, 0.241, -0.0075], ["B", "4e", 0.2999, 0.6127, 0.151], ["O", "4e", 0.1776, 0.5343, 0.6241], ["O", "4e", 0.2047, 0.2138, 0.0425], ["F", "4e", 0.1114, 0.6674, 0.2028], ["F", "4e", 0.2616, 0.5157, 0.9972], ["F", "4e", 0.4055, 0.5457, 0.3094], ["F", "4e", 0.4193, 0.7271, 0.0882]], "relaxed_in": "r²SCAN+rVV10", "starting_structure": "a measured one from the Crystallography Open Database"}, "ground_state": {"method": "r²SCAN+rVV10", "program": "dft", "energy_above_hull_meV_per_atom": 0, "magnetic_order": "none"}, "notes_on_the_results": {"notes": ["Every transition is moved up by 1.47 eV, which makes the least direct gap 9.22 eV, as in HSE06. The band gap in HSE06 is 9.19 eV, and without phonons nothing is absorbed between the two.", "The transition across r²SCAN+rVV10's least direct gap, at Γ, is weak: its Kane energy 2|p|²/m is 0.12 eV, as a mean over polarisations. The first transition at that point whose mean Kane energy is 1 eV or more lies 0.10 eV higher.", "Some polarisation reaches 1 per μm at 9.33 eV, and at 10.10 eV all of them do, a spread of 0.77 eV. The first polarisation lies along b and the last perpendicular to the ab plane, 90° apart.", "The remaining notes are on the crystal's structure and ground state.", "Its volume ends 7% smaller than in the measured structure from which it began. The calculation leaves out thermal and zero-point expansion."]}, "run_times": {"this_property": ["HSE06 single point with band energies (48 atoms, 12 k-points, bands at 6 k-points): 18 s on 16 vCPUs (AMD EPYC).", "r²SCAN+rVV10 single point with independent-particle optics (48 atoms, 36 k-points, 18-point k-mesh for the optics, 223 bands, k·p interpolation between the k-points): 39 s on 16 vCPUs (AMD EPYC).", "r²SCAN+rVV10 single point with independent-particle optics (48 atoms, 36 k-points, 1 k-point for the optics, 91 empty bands): 24 s on 16 vCPUs (AMD EPYC).", "Together these used 22 vCPU-minutes."]}}